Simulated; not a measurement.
{"formula": "Rb3Ta2AsS11", "space_group": "Cc", "property": "relaxed structure and ground state", "method": {"name": "PBE", "program": "VASP 6.6.1", "in_general": "The crystal is relaxed with density functional theory in VASP, a plane-wave PAW code, using PBE, a GGA functional, with spin. DFT starts from a learned potential's guess (PET-MAD or PET-OMat) where that lies near the starting structure, and from the starting structure too where the guess goes far. A few collinear magnetic orders are tried wherever a moment survives, and the relaxation keeps the starting symmetry unless such an order lowers it. All this is at 0 K, for perfectly ordered crystals, without zero-point energy, spin–orbit coupling, a Hubbard U or long-range dispersion forces. VASP gives the energies, forces and stresses, and our own optimiser moves the atoms and the cell, with the stress corrected for the finite cutoff."}, "structure": {"cell": {"a": 14.791, "b": 13.478, "c": 9.879, "beta": 97.65}, "sites": [["Rb", "4a", 0, 0.0666, 0], ["Rb", "4a", 0.1226, 0.4104, 0.7585], ["Rb", "4a", 0.2499, 0.0697, 0.6534], ["Ta", "4a", 0.2006, 0.231, 0.2761], ["Ta", "4a", 0.3889, 0.2955, 0.0968], ["As", "4a", 0.4653, 0.1607, 0.8385], ["S", "4a", 0.0316, 0.1627, 0.6823], ["S", "4a", 0.1031, 0.2977, 0.0764], ["S", "4a", 0.1168, 0.3413, 0.4213], ["S", "4a", 0.1378, 0.0865, 0.3274], ["S", "4a", 0.2116, 0.2085, 0.0291], ["S", "4a", 0.3014, 0.4488, 0.0388], ["S", "4a", 0.3036, 0.4013, 0.2398], ["S", "4a", 0.3243, 0.257, 0.468], ["S", "4a", 0.3657, 0.178, 0.3042], ["S", "4a", 0.4057, 0.3136, 0.8502], ["S", "4a", 0.4072, 0.1139, 0.0345]], "relaxed_in": "PBE", "starting_structure": "a measured one from the Crystallography Open Database", "before_relaxation": {"space_group": "Cc", "cell": {"a": 14.44, "b": 12.801, "c": 9.569, "beta": 99.29}, "sites": [["Rb", "4a", 0, 0.0663, 0], ["Rb", "4a", 0.1193, 0.4194, 0.7569], ["Rb", "4a", 0.2507, 0.0773, 0.6703], ["Ta", "4a", 0.2014, 0.2295, 0.277], ["Ta", "4a", 0.3872, 0.2915, 0.0916], ["As", "4a", 0.4683, 0.1561, 0.8298], ["S", "4a", 0.0332, 0.1669, 0.6801], ["S", "4a", 0.0978, 0.3037, 0.073], ["S", "4a", 0.1197, 0.3425, 0.4296], ["S", "4a", 0.1335, 0.0831, 0.33], ["S", "4a", 0.2045, 0.2077, 0.0213], ["S", "4a", 0.3, 0.4543, 0.0349], ["S", "4a", 0.306, 0.4042, 0.241], ["S", "4a", 0.3334, 0.2501, 0.4741], ["S", "4a", 0.3675, 0.1667, 0.303], ["S", "4a", 0.4019, 0.3134, 0.838], ["S", "4a", 0.4046, 0.1026, 0.0206]]}}, "values": {"volume_Å3_per_atom": 28.71, "density_g_per_cm3": 3.56, "formation_energy_eV_per_atom": -0.854, "band_gap_eV": 1.88, "least_direct_gap_eV": 1.94, "magnetic_order": "none"}, "measured": ["Measured at 100 K: a = 14.440 Å, b = 12.801 Å, c = 9.569 Å and β = 99.29° (Bera et al., Journal of the American Chemical Society, 2008; COD 4101694). The relaxed volume is 11.8% larger. In the measured cell, the relaxed fractional coordinates put every atom within 0.20 Å of its measured place. One Rb atom's nearest As in the measured crystal lies at 3.86 Å, and in the relaxed one those two lie 4.23 Å apart. Either the calculation or the measurement may be at fault, since published coordinates are often much less sure than the cell."], "notes_on_the_results": {"notes": ["Relaxed Rb₃Ta₂AsS₁₁: space group Cc, 34 atoms in the primitive cell, 28.71 Å³ per atom, 3.56 g/cm³", "Neighbours: Rb1 has 10 S at 3.41 to 3.90 Å [2 more S at 4.22 to 4.30 Å]. Rb2 has 10 S at 3.45 to 4.10 Å and 1 As at 4.23 Å [2 more S at 4.32 to 4.36 Å]. Rb3 has 7 S at 3.30 to 3.96 Å and 1 As at 3.67 Å [3 more S at 4.20 to 4.31 Å]. Ta1 has 7 S at 2.24 to 2.80 Å [distorted TaS₇ pentagonal bipyramid]. Ta2 has 7 S at 2.24 to 2.87 Å [distorted TaS₇ pentagonal bipyramid]. As has 3 S (1 at 2.25, 1 at 2.28 and 1 at 2.31 Å) and 2 Rb at 3.67 and 4.23 Å. S1 and S4 have 1 Ta at 2.24 Å and 4 Rb at 3.30 to 3.64 Å. S2 and S8 have 1 S at 2.10 to 2.11 Å, 1 Ta at 2.45 to 2.48 Å (S–S–Ta 66°) and 2 Rb at 3.39 to 3.54 Å. S3 and S11 have 1 As at 2.28 to 2.31 Å, 1 Ta at 2.51 to 2.55 Å (As–S–Ta 90 to 109°) and 2 Rb at 3.45 to 3.72 Å. S5 has 1 S at 2.11 Å, 2 Ta at 2.49 and 2.87 Å and 3 Rb (1 at 3.65, 1 at 3.92 and 1 at 3.96 Å). S6 has 1 S at 2.08 Å, 1 Ta at 2.46 Å (S–S–Ta 65°) and 3 Rb (1 at 3.41, 1 at 3.60 and 1 at 4.10 Å). S7 has 1 S at 2.08 Å, 2 Ta at 2.47 and 2.80 Å and 2 Rb at 3.64 and 3.71 Å. S9 has 1 S at 2.10 Å, 2 Ta at 2.52 and 2.65 Å and 2 Rb at 3.95 and 4.06 Å. S10 has 1 As at 2.25 Å, 1 Ta at 2.49 Å (As–S–Ta 93°) and 1 Rb at 3.90 Å. The shortest Ta–Ta distance is 3.60 Å.", "Formation energy: −0.854 eV per atom, from bcc Rb (space group Im-3m), bcc Ta (space group Im-3m), grey As (space group R-3m) and orthorhombic S₈ (space group Fddd).", "Magnetism: no moments survive from a start with parallel spins.", "Band gap (PBE): 1.88 eV, indirect, from Γ to a point near k = (0.87, 0.03, −0.56). The least direct gap is 1.94 eV, at a point near k = (0.79, 0.11, −0.55). Here k is in the reciprocal axes of the conventional cell."]}, "run_times": {"this_calculation": ["The learned potential PET-MAD, first guess at the structure, which DFT may not use (34 atoms): 19 s on 4 vCPUs (AMD EPYC).", "VASP, PBE single point, 2 runs (34 atoms): 2.9 min (9 k-points, spin-polarised, light settings) and 4.2 min (24 k-points) on 32 vCPUs (AMD EPYC).", "The learned potential PET-OMat, finite-difference Hessian to precondition DFT's relaxation (34 atoms): 17 s on 4 vCPUs (Intel Xeon).", "VASP, PBE relaxation (34 atoms, 9 k-points, 5 steps): 7.5 min on 32 vCPUs (AMD EPYC).", "VASP, PBE single point with band energies (34 atoms, 12 k-points, bands at 129 k-points): 34 min on 32 vCPUs (AMD EPYC).", "Together these used 26 vCPU-hours."]}}